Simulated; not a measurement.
{"formula": "C4H12AgNS5", "space_group": "Cc", "property": "Raman spectrum", "method": {"name": "harmonic modes at Γ, from force constants by displacements in r²SCAN+rVV10, and Born charges and Raman tensors by perturbation theory in r²SCAN, with Placzek's formula for a powder's areas at 532 nm and 300 K, off resonance", "program": "The DFT code, with our own scripts for the modes, their symmetries and their areas", "known_error": "In our tests on 40 insulators, half of 110 measured Raman lines were met within 1.4%, and nine in ten within 7%; the line of largest area was the one that is measured strongest in 8 of 10 crystals (whose spectra we took from memory), and no efficiency was set against a measured one."}, "notes": ["Strongest means of largest area. Widths aren't calculated, and a narrow line may stand taller.", "Only a few kinds of bond are examined in naming a mode's motion, so it may also stretch others.", "Polar modes are given at their transverse frequencies, with only the Raman area that is scattered within about 15 cm⁻¹ of those. Their longitudinal and oblique waves scatter at other frequencies, and are left out of the lines, the total and the shares.", "Stability away from Γ wasn't calculated.", "The remaining notes are on the crystal's structure and ground state.", "r²SCAN+rVV10 puts Cu's and Ag's filled d levels too high, so such a compound's gap is typically 0.6 to 1.1 eV too narrow, and can close."], "caution": "Some of these results are doubtful; see the notes after them.", "values": {"lines_allowed_by_symmetry": 135, "strongest_line_cm-1": 249, "strongest_line_percent_of_area": 21, "strongest_line_efficiency_1e-9_per_cm_per_sr": 560, "total_efficiency_1e-9_per_cm_per_sr": 2700, "lines": [{"frequency_cm-1": 26, "symmetry": "A″", "area_percent_of_strongest": null, "kinetic_energy_and_motion": "S 79%"}, {"frequency_cm-1": 32, "symmetry": "A′", "area_percent_of_strongest": null, "kinetic_energy_and_motion": "S 66%, Ag 22%"}, {"frequency_cm-1": 44, "symmetry": "A″", "area_percent_of_strongest": null, "kinetic_energy_and_motion": "Ag 64%, S 31%"}, {"frequency_cm-1": 47, "symmetry": "A′", "area_percent_of_strongest": null, "kinetic_energy_and_motion": "C 61%, H 31%; turns C₄H₁₂N groups"}, {"frequency_cm-1": 48, "symmetry": "A″", "area_percent_of_strongest": null, "kinetic_energy_and_motion": "C 35%, Ag 25%, S 22%"}, {"frequency_cm-1": 51, "symmetry": "A′", "area_percent_of_strongest": 1, "kinetic_energy_and_motion": "Ag 30%, C 29%, S 26%"}, {"frequency_cm-1": 58, "symmetry": "A″", "area_percent_of_strongest": 8, "kinetic_energy_and_motion": "Ag 58%, S 26%"}, {"frequency_cm-1": 63, "symmetry": "A′", "area_percent_of_strongest": 30, "kinetic_energy_and_motion": "Ag 47%, S 30%, C 15%"}, {"frequency_cm-1": 67, "symmetry": "A″", "area_percent_of_strongest": 5, "kinetic_energy_and_motion": "C 49%, S 24%, H 17%"}, {"frequency_cm-1": 69, "symmetry": "A″", "area_percent_of_strongest": 4, "kinetic_energy_and_motion": "S 42%, C 27%, Ag 16%"}, {"frequency_cm-1": 77, "symmetry": "A′", "area_percent_of_strongest": 2, "kinetic_energy_and_motion": "Ag 40%, S 34%, C 16%"}, {"frequency_cm-1": 84, "symmetry": "A″", "area_percent_of_strongest": 2, "kinetic_energy_and_motion": "C 43%, S 35%"}, {"frequency_cm-1": 87, "symmetry": "A′", "area_percent_of_strongest": "<1", "kinetic_energy_and_motion": "Ag 34%, C 32%, S 17%"}, {"frequency_cm-1": 91, "symmetry": "A″", "area_percent_of_strongest": 5, "kinetic_energy_and_motion": "S 45%, C 26%, Ag 16%"}, {"frequency_cm-1": 92, "symmetry": "A′", "area_percent_of_strongest": 11, "kinetic_energy_and_motion": "C 40%, S 31%, H 19%"}, {"frequency_cm-1": 94, "symmetry": "A″", "area_percent_of_strongest": "<1", "kinetic_energy_and_motion": "C 49%, H 17%, S 17%"}, {"frequency_cm-1": 95, "symmetry": "A′", "area_percent_of_strongest": 11, "kinetic_energy_and_motion": "S 62%, C 21%"}, {"frequency_cm-1": 102, "symmetry": "A″", "area_percent_of_strongest": 2, "kinetic_energy_and_motion": "S 36%, C 27%, Ag 24%"}, {"frequency_cm-1": 103, "symmetry": "A′", "area_percent_of_strongest": 5, "kinetic_energy_and_motion": "S 45%, C 35%"}, {"frequency_cm-1": 111, "symmetry": "A′", "area_percent_of_strongest": 10, "kinetic_energy_and_motion": "C 44%, S 27%, H 18%"}, {"frequency_cm-1": 115, "symmetry": "A″", "area_percent_of_strongest": 3, "kinetic_energy_and_motion": "C 43%, S 30%, H 17%"}, {"frequency_cm-1": 117, "symmetry": "A″", "area_percent_of_strongest": 1, "kinetic_energy_and_motion": "S 48%, C 33%"}, {"frequency_cm-1": 125, "symmetry": "A′", "area_percent_of_strongest": 4, "kinetic_energy_and_motion": "C 39%, S 38%, H 16%"}, {"frequency_cm-1": 141, "symmetry": "A″", "area_percent_of_strongest": 3, "kinetic_energy_and_motion": "S 72%, C 17%; bends S₅ groups"}, {"frequency_cm-1": 147, "symmetry": "A′", "area_percent_of_strongest": 16, "kinetic_energy_and_motion": "S 66%, C 20%"}, {"frequency_cm-1": 159, "symmetry": "A′", "area_percent_of_strongest": 3, "kinetic_energy_and_motion": "S 82%; turns S₅ groups"}, {"frequency_cm-1": 164, "symmetry": "A″", "area_percent_of_strongest": 6, "kinetic_energy_and_motion": "S 82%; stretches Ag–S"}, {"frequency_cm-1": 172, "symmetry": "A″", "area_percent_of_strongest": 6, "kinetic_energy_and_motion": "S 78%, Ag 20%; stretches Ag–S"}, {"frequency_cm-1": 181, "symmetry": "A′", "area_percent_of_strongest": 15, "kinetic_energy_and_motion": "S 94%; stretches Ag–S"}, {"frequency_cm-1": 205, "symmetry": "A′", "area_percent_of_strongest": 4, "kinetic_energy_and_motion": "S 88%; bends S₅ groups"}, {"frequency_cm-1": 208, "symmetry": "A″", "area_percent_of_strongest": 3, "kinetic_energy_and_motion": "S 95%; stretches Ag–S"}, {"frequency_cm-1": 216, "symmetry": "A′", "area_percent_of_strongest": 13, "kinetic_energy_and_motion": "S 92%; bends S₅ groups"}, {"frequency_cm-1": 220, "symmetry": "A″", "area_percent_of_strongest": 13, "kinetic_energy_and_motion": "S 91%; bends S₅ groups"}, {"frequency_cm-1": 236, "symmetry": "A′", "area_percent_of_strongest": 5, "kinetic_energy_and_motion": "H 94%; bends C₄H₁₂N groups"}, {"frequency_cm-1": 249, "symmetry": "A′", "area_percent_of_strongest": 100, "kinetic_energy_and_motion": "S 95%; bends S₅ groups"}, {"frequency_cm-1": 250, "symmetry": "A″", "area_percent_of_strongest": "<1", "kinetic_energy_and_motion": "H 53%, S 46%"}, {"frequency_cm-1": 259, "symmetry": "A″", "area_percent_of_strongest": 2, "kinetic_energy_and_motion": "S 52%, H 47%"}, {"frequency_cm-1": 284, "symmetry": "A′", "area_percent_of_strongest": 2, "kinetic_energy_and_motion": "S 99%; bends S₅ groups"}, {"frequency_cm-1": 286, "symmetry": "A″", "area_percent_of_strongest": 5, "kinetic_energy_and_motion": "S 99%; bends S₅ groups"}, {"frequency_cm-1": 321, "symmetry": "A′", "area_percent_of_strongest": "<1", "kinetic_energy_and_motion": "H 97%; bends C₄H₁₂N groups"}, {"frequency_cm-1": 324, "symmetry": "A″", "area_percent_of_strongest": "<1", "kinetic_energy_and_motion": "H 97%; bends C₄H₁₂N groups"}, {"frequency_cm-1": 334, "symmetry": "A″", "area_percent_of_strongest": "<1", "kinetic_energy_and_motion": "H 97%; bends C₄H₁₂N groups"}, {"frequency_cm-1": 336, "symmetry": "A′", "area_percent_of_strongest": "<1", "kinetic_energy_and_motion": "H 95%; bends C₄H₁₂N groups"}, {"frequency_cm-1": 338, "symmetry": "A″", "area_percent_of_strongest": "<1", "kinetic_energy_and_motion": "H 96%; bends C₄H₁₂N groups"}, {"frequency_cm-1": 344, "symmetry": "A′", "area_percent_of_strongest": "<1", "kinetic_energy_and_motion": "H 96%; bends C₄H₁₂N groups"}, {"frequency_cm-1": 366, "symmetry": "A″", "area_percent_of_strongest": "<1", "kinetic_energy_and_motion": "C 61%, H 39%; bends C₄H₁₂N groups"}, {"frequency_cm-1": 366, "symmetry": "A′", "area_percent_of_strongest": "<1", "kinetic_energy_and_motion": "C 60%, H 40%; bends C₄H₁₂N groups"}, {"frequency_cm-1": 372, "symmetry": "A″", "area_percent_of_strongest": "<1", "kinetic_energy_and_motion": "C 60%, H 39%; bends C₄H₁₂N groups"}, {"frequency_cm-1": 374, "symmetry": "A′", "area_percent_of_strongest": "<1", "kinetic_energy_and_motion": "C 60%, H 39%; bends C₄H₁₂N groups"}, {"frequency_cm-1": 388, "symmetry": "A′", "area_percent_of_strongest": 2, "kinetic_energy_and_motion": "S 99%; stretches S–S antisymmetrically"}, {"frequency_cm-1": 389, "symmetry": "A″", "area_percent_of_strongest": 2, "kinetic_energy_and_motion": "S 100%; stretches S–S antisymmetrically"}, {"frequency_cm-1": 431, "symmetry": "A″", "area_percent_of_strongest": 11, "kinetic_energy_and_motion": "S 98%; stretches S–S symmetrically"}, {"frequency_cm-1": 431, "symmetry": "A′", "area_percent_of_strongest": 50, "kinetic_energy_and_motion": "S 99%; stretches S–S symmetrically"}, {"frequency_cm-1": 450, "symmetry": "A″", "area_percent_of_strongest": "<1", "kinetic_energy_and_motion": "C 45%, H 37%; bends C₄H₁₂N groups"}, {"frequency_cm-1": 454, "symmetry": "A′", "area_percent_of_strongest": 1, "kinetic_energy_and_motion": "C 47%, H 38%; bends C₄H₁₂N groups"}, {"frequency_cm-1": 459, "symmetry": "A′", "area_percent_of_strongest": 1, "kinetic_energy_and_motion": "C 48%, H 38%; bends C₄H₁₂N groups"}, {"frequency_cm-1": 460, "symmetry": "A″", "area_percent_of_strongest": "<1", "kinetic_energy_and_motion": "C 47%, H 38%; bends C₄H₁₂N groups"}, {"frequency_cm-1": 461, "symmetry": "A′", "area_percent_of_strongest": "<1", "kinetic_energy_and_motion": "C 47%, H 39%; bends C₄H₁₂N groups"}, {"frequency_cm-1": 463, "symmetry": "A″", "area_percent_of_strongest": "<1", "kinetic_energy_and_motion": "C 47%, H 38%; bends C₄H₁₂N groups"}, {"frequency_cm-1": 467, "symmetry": "A″", "area_percent_of_strongest": "<1", "kinetic_energy_and_motion": "S 95%; stretches S–S"}, {"frequency_cm-1": 468, "symmetry": "A′", "area_percent_of_strongest": 7, "kinetic_energy_and_motion": "S 100%; stretches S–S"}, {"frequency_cm-1": 489, "symmetry": "A″", "area_percent_of_strongest": "<1", "kinetic_energy_and_motion": "S 99%; stretches S–S"}, {"frequency_cm-1": 489, "symmetry": "A′", "area_percent_of_strongest": 10, "kinetic_energy_and_motion": "S 99%; stretches S–S"}, {"frequency_cm-1": 762, "symmetry": "A″", "area_percent_of_strongest": "<1", "kinetic_energy_and_motion": "C 81%, H 19%; stretches C–N symmetrically"}, {"frequency_cm-1": 762, "symmetry": "A′", "area_percent_of_strongest": 5, "kinetic_energy_and_motion": "C 81%, H 19%; stretches C–N symmetrically"}, {"frequency_cm-1": 952, "symmetry": "A′", "area_percent_of_strongest": "<1", "kinetic_energy_and_motion": "C 41%, H 31%, N 28%; stretches C–N antisymmetrically"}, {"frequency_cm-1": 952, "symmetry": "A″", "area_percent_of_strongest": "<1", "kinetic_energy_and_motion": "C 41%, H 31%, N 28%; stretches C–N antisymmetrically"}, {"frequency_cm-1": 954, "symmetry": "A′", "area_percent_of_strongest": "<1", "kinetic_energy_and_motion": "C 41%, H 31%, N 28%; stretches C–N antisymmetrically"}, {"frequency_cm-1": 955, "symmetry": "A″", "area_percent_of_strongest": "<1", "kinetic_energy_and_motion": "C 41%, H 31%, N 28%; stretches C–N antisymmetrically"}, {"frequency_cm-1": 960, "symmetry": "A″", "area_percent_of_strongest": "<1", "kinetic_energy_and_motion": "C 40%, H 31%, N 29%; stretches C–N antisymmetrically"}, {"frequency_cm-1": 960, "symmetry": "A′", "area_percent_of_strongest": "<1", "kinetic_energy_and_motion": "C 41%, H 31%, N 28%; stretches C–N antisymmetrically"}, {"frequency_cm-1": 1074, "symmetry": "A′", "area_percent_of_strongest": "<1", "kinetic_energy_and_motion": "H 83%, C 17%; bends C₄H₁₂N groups"}, {"frequency_cm-1": 1076, "symmetry": "A″", "area_percent_of_strongest": "<1", "kinetic_energy_and_motion": "H 83%, C 17%; bends C₄H₁₂N groups"}, {"frequency_cm-1": 1078, "symmetry": "A″", "area_percent_of_strongest": "<1", "kinetic_energy_and_motion": "H 82%, C 18%; bends C₄H₁₂N groups"}, {"frequency_cm-1": 1078, "symmetry": "A′", "area_percent_of_strongest": "<1", "kinetic_energy_and_motion": "H 83%, C 17%; bends C₄H₁₂N groups"}, {"frequency_cm-1": 1082, "symmetry": "A″", "area_percent_of_strongest": "<1", "kinetic_energy_and_motion": "H 83%, C 17%; bends C₄H₁₂N groups"}, {"frequency_cm-1": 1084, "symmetry": "A′", "area_percent_of_strongest": "<1", "kinetic_energy_and_motion": "H 82%, C 18%; bends C₄H₁₂N groups"}, {"frequency_cm-1": 1188, "symmetry": "A″", "area_percent_of_strongest": "<1", "kinetic_energy_and_motion": "H 74%, C 26%; bends C₄H₁₂N groups"}, {"frequency_cm-1": 1190, "symmetry": "A′", "area_percent_of_strongest": "<1", "kinetic_energy_and_motion": "H 75%, C 25%; bends C₄H₁₂N groups"}, {"frequency_cm-1": 1192, "symmetry": "A″", "area_percent_of_strongest": "<1", "kinetic_energy_and_motion": "H 74%, C 26%; bends C₄H₁₂N groups"}, {"frequency_cm-1": 1197, "symmetry": "A′", "area_percent_of_strongest": "<1", "kinetic_energy_and_motion": "H 75%, C 25%; bends C₄H₁₂N groups"}, {"frequency_cm-1": 1299, "symmetry": "A′", "area_percent_of_strongest": "<1", "kinetic_energy_and_motion": "H 45%, N 32%, C 23%; bends C₄H₁₂N groups"}, {"frequency_cm-1": 1302, "symmetry": "A″", "area_percent_of_strongest": "<1", "kinetic_energy_and_motion": "H 45%, N 32%, C 23%; bends C₄H₁₂N groups"}, {"frequency_cm-1": 1304, "symmetry": "A′", "area_percent_of_strongest": "<1", "kinetic_energy_and_motion": "H 46%, N 32%, C 22%; bends C₄H₁₂N groups"}, {"frequency_cm-1": 1306, "symmetry": "A″", "area_percent_of_strongest": "<1", "kinetic_energy_and_motion": "H 46%, N 31%, C 22%; bends C₄H₁₂N groups"}, {"frequency_cm-1": 1308, "symmetry": "A′", "area_percent_of_strongest": "<1", "kinetic_energy_and_motion": "H 46%, N 31%, C 22%; bends C₄H₁₂N groups"}, {"frequency_cm-1": 1311, "symmetry": "A″", "area_percent_of_strongest": "<1", "kinetic_energy_and_motion": "H 46%, N 31%, C 22%; bends C₄H₁₂N groups"}, {"frequency_cm-1": 1418, "symmetry": "A″", "area_percent_of_strongest": "<1", "kinetic_energy_and_motion": "H 87%; bends C₄H₁₂N groups"}, {"frequency_cm-1": 1419, "symmetry": "A′", "area_percent_of_strongest": "<1", "kinetic_energy_and_motion": "H 87%; bends C₄H₁₂N groups"}, {"frequency_cm-1": 1423, "symmetry": "A′", "area_percent_of_strongest": "<1", "kinetic_energy_and_motion": "H 87%; bends C₄H₁₂N groups"}, {"frequency_cm-1": 1425, "symmetry": "A″", "area_percent_of_strongest": "<1", "kinetic_energy_and_motion": "H 87%; bends C₄H₁₂N groups"}, {"frequency_cm-1": 1426, "symmetry": "A″", "area_percent_of_strongest": "<1", "kinetic_energy_and_motion": "H 87%; bends C₄H₁₂N groups"}, {"frequency_cm-1": 1426, "symmetry": "A′", "area_percent_of_strongest": "<1", "kinetic_energy_and_motion": "H 87%; bends C₄H₁₂N groups"}, {"frequency_cm-1": 1453, "symmetry": "A″", "area_percent_of_strongest": "<1", "kinetic_energy_and_motion": "H 97%; bends C₄H₁₂N groups"}, {"frequency_cm-1": 1455, "symmetry": "A′", "area_percent_of_strongest": "<1", "kinetic_energy_and_motion": "H 97%; bends C₄H₁₂N groups"}, {"frequency_cm-1": 1457, "symmetry": "A″", "area_percent_of_strongest": "<1", "kinetic_energy_and_motion": "H 96%; bends C₄H₁₂N groups"}, {"frequency_cm-1": 1458, "symmetry": "A′", "area_percent_of_strongest": "<1", "kinetic_energy_and_motion": "H 97%; bends C₄H₁₂N groups"}, {"frequency_cm-1": 1464, "symmetry": "A″", "area_percent_of_strongest": "<1", "kinetic_energy_and_motion": "H 97%; bends C₄H₁₂N groups"}, {"frequency_cm-1": 1467, "symmetry": "A′", "area_percent_of_strongest": "<1", "kinetic_energy_and_motion": "H 97%; bends C₄H₁₂N groups"}, {"frequency_cm-1": 1469, "symmetry": "A′", "area_percent_of_strongest": "<1", "kinetic_energy_and_motion": "H 96%; bends C₄H₁₂N groups"}, {"frequency_cm-1": 1473, "symmetry": "A″", "area_percent_of_strongest": 1, "kinetic_energy_and_motion": "H 97%; bends C₄H₁₂N groups"}, {"frequency_cm-1": 1477, "symmetry": "A′", "area_percent_of_strongest": "<1", "kinetic_energy_and_motion": "H 85%; bends C₄H₁₂N groups"}, {"frequency_cm-1": 1478, "symmetry": "A″", "area_percent_of_strongest": "<1", "kinetic_energy_and_motion": "H 86%; bends C₄H₁₂N groups"}, {"frequency_cm-1": 1478, "symmetry": "A′", "area_percent_of_strongest": "<1", "kinetic_energy_and_motion": "H 97%; bends C₄H₁₂N groups"}, {"frequency_cm-1": 1479, "symmetry": "A″", "area_percent_of_strongest": "<1", "kinetic_energy_and_motion": "H 95%; bends C₄H₁₂N groups"}, {"frequency_cm-1": 1502, "symmetry": "A′", "area_percent_of_strongest": "<1", "kinetic_energy_and_motion": "H 94%; bends C₄H₁₂N groups"}, {"frequency_cm-1": 1504, "symmetry": "A″", "area_percent_of_strongest": "<1", "kinetic_energy_and_motion": "H 94%; bends C₄H₁₂N groups"}, {"frequency_cm-1": 1505, "symmetry": "A′", "area_percent_of_strongest": "<1", "kinetic_energy_and_motion": "H 94%; bends C₄H₁₂N groups"}, {"frequency_cm-1": 1509, "symmetry": "A″", "area_percent_of_strongest": "<1", "kinetic_energy_and_motion": "H 94%; bends C₄H₁₂N groups"}, {"frequency_cm-1": 1514, "symmetry": "A′", "area_percent_of_strongest": "<1", "kinetic_energy_and_motion": "H 94%; bends C₄H₁₂N groups"}, {"frequency_cm-1": 1518, "symmetry": "A″", "area_percent_of_strongest": "<1", "kinetic_energy_and_motion": "H 94%; bends C₄H₁₂N groups"}, {"frequency_cm-1": 3027, "symmetry": "A″", "area_percent_of_strongest": "<1", "kinetic_energy_and_motion": "H 98%; stretches C–H symmetrically"}, {"frequency_cm-1": 3028, "symmetry": "A′", "area_percent_of_strongest": 2, "kinetic_energy_and_motion": "H 98%; stretches C–H symmetrically"}, {"frequency_cm-1": 3029, "symmetry": "A″", "area_percent_of_strongest": "<1", "kinetic_energy_and_motion": "H 98%; stretches C–H symmetrically"}, {"frequency_cm-1": 3030, "symmetry": "A′", "area_percent_of_strongest": "<1", "kinetic_energy_and_motion": "H 98%; stretches C–H symmetrically"}, {"frequency_cm-1": 3033, "symmetry": "A′", "area_percent_of_strongest": 11, "kinetic_energy_and_motion": "H 98%; stretches C–H symmetrically"}, {"frequency_cm-1": 3033, "symmetry": "A″", "area_percent_of_strongest": "<1", "kinetic_energy_and_motion": "H 98%; stretches C–H symmetrically"}, {"frequency_cm-1": 3039, "symmetry": "A″", "area_percent_of_strongest": 1, "kinetic_energy_and_motion": "H 98%; stretches C–H symmetrically"}, {"frequency_cm-1": 3040, "symmetry": "A′", "area_percent_of_strongest": 32, "kinetic_energy_and_motion": "H 97%; stretches C–H symmetrically"}, {"frequency_cm-1": 3129, "symmetry": "A′", "area_percent_of_strongest": 1, "kinetic_energy_and_motion": "H 90%; stretches C–H antisymmetrically"}, {"frequency_cm-1": 3129, "symmetry": "A″", "area_percent_of_strongest": "<1", "kinetic_energy_and_motion": "H 90%; stretches C–H antisymmetrically"}, {"frequency_cm-1": 3130, "symmetry": "A″", "area_percent_of_strongest": "<1", "kinetic_energy_and_motion": "H 90%; stretches C–H antisymmetrically"}, {"frequency_cm-1": 3131, "symmetry": "A′", "area_percent_of_strongest": "<1", "kinetic_energy_and_motion": "H 90%; stretches C–H antisymmetrically"}, {"frequency_cm-1": 3133, "symmetry": "A′", "area_percent_of_strongest": 2, "kinetic_energy_and_motion": "H 90%; stretches C–H antisymmetrically"}, {"frequency_cm-1": 3133, "symmetry": "A″", "area_percent_of_strongest": 2, "kinetic_energy_and_motion": "H 90%; stretches C–H antisymmetrically"}, {"frequency_cm-1": 3138, "symmetry": "A′", "area_percent_of_strongest": "<1", "kinetic_energy_and_motion": "H 90%; stretches C–H antisymmetrically"}, {"frequency_cm-1": 3139, "symmetry": "A″", "area_percent_of_strongest": 1, "kinetic_energy_and_motion": "H 90%; stretches C–H antisymmetrically"}, {"frequency_cm-1": 3139, "symmetry": "A′", "area_percent_of_strongest": 4, "kinetic_energy_and_motion": "H 90%; stretches C–H antisymmetrically"}, {"frequency_cm-1": 3140, "symmetry": "A″", "area_percent_of_strongest": "<1", "kinetic_energy_and_motion": "H 90%; stretches C–H antisymmetrically"}, {"frequency_cm-1": 3141, "symmetry": "A′", "area_percent_of_strongest": 3, "kinetic_energy_and_motion": "H 90%; stretches C–H antisymmetrically"}, {"frequency_cm-1": 3142, "symmetry": "A″", "area_percent_of_strongest": 1, "kinetic_energy_and_motion": "H 90%; stretches C–H antisymmetrically"}, {"frequency_cm-1": 3147, "symmetry": "A′", "area_percent_of_strongest": 6, "kinetic_energy_and_motion": "H 90%; stretches C–H antisymmetrically"}, {"frequency_cm-1": 3147, "symmetry": "A″", "area_percent_of_strongest": "<1", "kinetic_energy_and_motion": "H 90%; stretches C–H antisymmetrically"}, {"frequency_cm-1": 3151, "symmetry": "A″", "area_percent_of_strongest": 1, "kinetic_energy_and_motion": "H 90%; stretches C–H antisymmetrically"}, {"frequency_cm-1": 3151, "symmetry": "A′", "area_percent_of_strongest": 3, "kinetic_energy_and_motion": "H 90%; stretches C–H antisymmetrically"}], "optical_modes_by_where_symmetry_allows_them": {"Raman and infrared": "67A′ + 68A″"}, "mean_electronic_permittivity": 3.49}, "structure": {"cell": {"a": 10.742, "b": 18.007, "c": 7.054, "beta": 124.45}, "sites": [["Ag", "4a", -0.0143, 0.0195, -0.0062], ["C", "4a", 0.0168, 0.3137, 0.0342], ["C", "4a", 0.0463, 0.3159, 0.7156], ["C", "4a", 0.0718, 0.4304, 0.9204], ["C", "4a", 0.2645, 0.3338, 0.1085], ["N", "4a", 0.0997, 0.3487, 0.9444], ["H", "4a", 0.0375, 0.2541, 0.0479], ["H", "4a", 0.06, 0.3373, 0.203], ["H", "4a", 0.0665, 0.2563, 0.738], ["H", "4a", 0.1166, 0.4531, 0.0905], ["H", "4a", 0.1107, 0.3413, 0.6565], ["H", "4a", 0.1319, 0.4542, 0.8517], ["H", "4a", 0.2807, 0.2739, 0.1137], ["H", "4a", 0.3005, 0.355, 0.2769], ["H", "4a", 0.3253, 0.3616, 0.0474], ["H", "4a", 0.3971, 0.174, 0.4148], ["H", "4a", 0.4264, 0.172, 0.0975], ["H", "4a", 0.4505, 0.0603, 0.3049], ["S", "4a", 0.1546, 0.1195, 0.9929], ["S", "4a", 0.178, 0.1482, 0.5345], ["S", "4a", 0.2043, 0.0729, 0.7775], ["S", "4a", 0.3445, 0.4311, 0.6547], ["S", "4a", 0.4501, 0.3314, 0.8072]], "relaxed_in": "r²SCAN+rVV10", "starting_structure": "a calculated one from the Materials Project"}, "ground_state": {"method": "r²SCAN+rVV10", "program": "dft", "energy_above_hull_meV_per_atom": 89, "magnetic_order": "none"}, "notes_on_the_results": {"notes": ["Its lines under 50 cm⁻¹ aren't counted among the strongest, in the shares or in the efficiencies. They lie close to the laser's own line, and their areas go nearly as the inverse square of an unsure frequency. As calculated, and in percent of the strongest line above 50 cm⁻¹, those areas are 43 at 26, 20 at 32, 4 at 44, 3 at 47 and 2 at 48 cm⁻¹.", "In the vibration at 249 cm⁻¹, with the largest move of an atom taken as 0.1 Å, the first-order changes of length include −0.05 to +0.05 Å for S–S (2.05 to 2.08 Å long, and changing most at 2.06) and −0.01 to +0.09 Å for Ag–S (2.52 to 2.64 Å long, and changing most at 2.56).", "For the three strongest lines above 50 cm⁻¹, the sites with at least 15% of the kinetic energy are: S2 (38%), S1 (28%) and S4 (17%) in the A′ line at 249 cm⁻¹; S2 (44%), S5 (35%) and S3 (19%) in the A′ line at 431 cm⁻¹; H8 (28%), H7 (25%) and H9 (20%) in the A′ line at 3040 cm⁻¹. An element's sites are numbered in the structure's order.", "With a least direct gap of only 1.98 eV in r²SCAN+rVV10, the Raman strengths are rough, and in our test a gap of 1.2 eV gave ZnO the wrong strongest line. They grow fast as a gap narrows, so any error in the gap shows in them, and a laser of 2.33 eV that is near the real gap, or above it, gives other strengths, by resonance."]}, "run_times": {"this_property": ["r²SCAN+rVV10 finite-difference Γ-point phonons with their ground state (46 atoms, 36 k-points): 43 min on 16 vCPUs (Intel Xeon).", "r²SCAN DFPT permittivity and Born charges with their ground state (46 atoms, 36 k-points, further k-points of its own for the field's response): 1.9 min on 16 vCPUs (Intel Xeon).", "r²SCAN DFPT Raman tensors and χ⁽²⁾ with their ground state (46 atoms, 36 k-points, further k-points of its own for the field's response): 9.2 min on 16 vCPUs (Intel Xeon).", "Together these used 14 vCPU-hours."]}}